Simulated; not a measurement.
{"formula": "Tl2GeF7", "space_group": "P1", "property": "relaxed structure and formation energy", "method": {"name": "r²SCAN", "program": "our DFT code", "known_error": "On oxides and halides in our tests, it missed measured formation enthalpies by 0.07 eV per atom and volumes by 1% on average. Its competing phases and elements may have used any of our builds. Put on one zero, their energies agreed within 0.13 meV per atom in nine of ten, but about one magnetic run in fifty ended in another state."}, "notes": ["The values with spin–orbit coupling rest on a further run, with no atom moved. All the others leave it out. In our tests on six compounds, our DFT code and VASP differed by 0.01 eV per atom on average in the coupling's effect on the formation energy.", "The hull is built from a list of measured and predicted phases of these elements, in the same method. Most of those were relaxed by a learned potential and then loosely by DFT, which in a few left the potential's cell as it was.", "Without spin–orbit coupling, which lowers free atoms of Tl, Pb, Bi and Po, the cohesive energy is too high.", "A label such as Tl1 counts that element's sites, in the structure's order.", "The formation energy is relative to hcp Tl, diamond Ge and F₂ molecules.", "Our list of phases has no other structure of this formula, so none was compared.", "The gap of a halide in r²SCAN is typically 25 to 35% too narrow, by our tests."], "caution": "Some of these results are doubtful; see the notes after them.", "values": {"formation_energy_eV_per_atom": -2.347, "energy_above_hull_meV_per_atom": 44, "cohesive_energy_eV_per_atom": 3.77, "band_gap_eV": 3.11, "gap_is_direct": false, "least_direct_gap_eV": 3.21, "density_g_per_cm3": 5.88, "volume_Å3_per_atom": 17.36, "magnetic_order": "none", "formation_energy_with_spin_orbit_eV_per_atom": -2.309, "band_gap_with_spin_orbit_eV": 3.09, "least_direct_gap_with_spin_orbit_eV": 3.2, "dimensions_of_bonding": 3, "is_polar": true, "nearest_neighbours_Å": {"Ge–F": 1.75, "Tl–F": 2.11}, "neighbours": {"Tl1 and Tl4": "7 F at 2.64 to 3.10 Å [more F from 3.34 Å]", "Tl2": "8 F at 2.11 to 2.45 Å", "Tl3": "5 F at 2.54 to 2.98 Å [2 more F at 3.28 to 3.34 Å]", "Ge1 and Ge2": "6 F at 1.75 to 1.86 Å [GeF₆ octahedron, angles 82 to 97°]", "F1, F2, F5, F11 and F13": "1 Ge at 1.82 to 1.86 Å and 2 Tl (1 at 2.35 to 2.45 and 1 at 2.78 to 3.03 Å)", "F3": "3 Tl (1 at 2.11, 1 at 2.54 and 1 at 2.91 Å, the nearest two 148° apart)", "F4": "1 Ge at 1.75 Å and 1 Tl at 2.69 Å (Ge–F–Tl 111°)", "F6": "1 Ge at 1.86 Å and 1 Tl at 2.30 Å (Ge–F–Tl 95°)", "F7, F8 and F9": "1 Ge at 1.78 Å and 2 Tl at 2.70 to 3.01 Å", "F10": "3 Tl (1 at 2.11, 1 at 2.64 and 1 at 2.74 Å)", "F12": "1 Ge at 1.75 Å and 1 Tl at 3.03 Å (Ge–F–Tl 102°)", "F14": "1 Ge at 1.77 Å and 2 Tl at 2.76 and 3.10 Å"}, "shortest_distances_of_other_pairs_Å": {"Tl–Ge": 3.08, "Tl–Tl": 3.86}, "lowest_mixture_of_other_formulas": [{"formula": "Tl2GeF6", "space_group": "P-3m1", "share_of_atoms": 0.675, "formation_energy_eV_per_atom": -2.462, "structure_is_from": "the Materials Project"}, {"formula": "TlGeF7", "space_group": "P2_1/c", "share_of_atoms": 0.225, "formation_energy_eV_per_atom": -2.35, "structure_is_by_analogy": true}, {"formula": "TlF3", "space_group": "Pnma", "share_of_atoms": 0.1, "formation_energy_eV_per_atom": -2.006, "structure_is_from": "the Materials Project"}], "energy_above_that_mixture_meV_per_atom": 44}, "structure": {"cell": {"a": 6.703, "b": 7.84, "c": 7.769, "alpha": 63.21, "beta": 77.13, "gamma": 73.39}, "sites": [["Tl", "1a", 0, 0, 0], ["Tl", "1a", 0.1978, 0.518, 0.933], ["Tl", "1a", 0.6182, -0.0556, 0.6994], ["Tl", "1a", 0.6089, 0.5402, 0.3198], ["Ge", "1a", 0.4572, 0.1349, 0.2084], ["Ge", "1a", 1.0172, 0.5622, 0.5769], ["F", "1a", 0.2008, 0.1841, 0.1218], ["F", "1a", 0.2824, 0.4412, 0.6574], ["F", "1a", 0.3539, 0.7316, 0.8993], ["F", "1a", 0.3733, -0.0153, 0.4465], ["F", "1a", 0.3418, 0.3585, 0.2449], ["F", "1a", 0.5211, 0.3084, 0.9542], ["F", "1a", 0.5572, -0.0593, 0.1319], ["F", "1a", 0.7545, 0.6905, 0.5316], ["F", "1a", 0.7033, 0.1231, 0.2686], ["F", "1a", 0.9228, 0.6538, 1.0547], ["F", "1a", 0.935, 0.4404, 0.8404], ["F", "1a", 0.9881, 0.3644, 0.5431], ["F", "1a", 1.0453, 0.7517, 0.6457], ["F", "1a", 1.1274, 0.6889, 0.3379]], "relaxed_in": "r²SCAN", "before_relaxation": {"source": "a calculated one from the Alexandria database", "space_group": "P1", "cell": {"a": 7.004, "b": 7.332, "c": 8.839, "alpha": 66.21, "beta": 81.51, "gamma": 69.14}, "sites": [["Tl", "1a", 0, 0, 0], ["Tl", "1a", 0.09, 0.6257, 0.7791], ["Tl", "1a", 0.481, 0.0576, 0.5973], ["Tl", "1a", 0.6609, 0.5719, 0.1702], ["Ge", "1a", 0.3625, 0.2523, 0.0966], ["Ge", "1a", 0.8848, 0.5761, 0.5133], ["F", "1a", 0.0823, 0.3433, 0.039], ["F", "1a", 0.165, 0.4765, 0.5706], ["F", "1a", 0.2248, 0.8575, 0.7388], ["F", "1a", 0.3022, 0.1639, 0.3116], ["F", "1a", 0.3097, 0.5237, 0.0778], ["F", "1a", 0.3939, 0.3623, 0.8594], ["F", "1a", 0.3973, 0.0023, 0.0832], ["F", "1a", 0.6143, 0.6978, 0.4849], ["F", "1a", 0.6315, 0.1928, 0.1239], ["F", "1a", 0.8307, 0.7909, 0.8939], ["F", "1a", 0.8547, 0.4811, 0.7473], ["F", "1a", 0.891, 0.3315, 0.5144], ["F", "1a", 0.8955, 0.8213, 0.5344], ["F", "1a", 0.9426, 0.6802, 0.2958]]}}, "notes_on_the_results": {"notes": ["DFT reaches this structure both by itself and after a learned potential has taken the relaxation's first steps. No distortion of lower symmetry was looked for, except any that an order of spins or orbitals brings, so the crystal may be unstable against one.", "The crystal's relaxation moved far from the starting structure.", "Through its 5 to 8 F, each Tl shares faces with 0 to 2 Ge, edges with 0 to 3 Tl and 0 to 2 Ge, and corners with 3 to 5 Tl and 0 to 3 Ge. Through its 6 F, Ge1 shares a face with 1 Tl, edges with 2 Tl, and corners with 3 Tl. Through its 6 F, Ge2 shares a face with 1 Tl, edges with 3 Tl, and corners with 2 Tl.", "No moments survive from a start with parallel spins.", "The band gap is indirect, from a point near k = (0.12, 0.03, 0.21) to a point near k = (−0.31, 0.4, 0.16). The least direct gap lies at a point near k = (−0.31, 0.29, 0.13). Here k is in the reciprocal axes of the conventional cell."]}, "run_times": {"relaxation_and_ground_state": ["The learned potential PET-MAD, first guess at the structure, which DFT may not use (20 atoms): 20 s on 4 vCPUs (AMD EPYC).", "Our DFT code, r²SCAN single point, 2 runs (20 atoms, 36 k-points, spin-polarised): 20 to 23 s each on 16 vCPUs (Intel Xeon).", "Our DFT code, r²SCAN single point (20 atoms, 3×3×3 k-mesh): 26 s on 4 vCPUs (Intel Xeon).", "Our DFT code, r²SCAN relaxation, 5 runs (20 atoms): from 15 s (36 k-points, 2 steps) to 82 s (36 k-points, 21 steps) on 16 vCPUs (Intel Xeon), summing to 3.1 min.", "Our DFT code, r²SCAN single point with band energies, 3 runs (20 atoms, 36 k-points): from 24 s (bands at 59 k-points) to 33 s (bands at 126 k-points) on 16 vCPUs (Intel Xeon), summing to 83 s.", "Our DFT code, r²SCAN+SOC single point with band energies (20 atoms, 3×3×3 k-mesh, bands at 14 k-points): 41 s on 16 vCPUs (Intel Xeon).", "Together these used 98 vCPU-minutes."]}}